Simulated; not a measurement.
{"formula": "Y2NiGaGe5", "space_group": "Amm2", "property": "optical response and colour of a metal", "method": {"name": "r²SCAN", "program": "dft", "known_error": "In our tests on 21 metals, its reflectance near 633 nm missed the measured one by 4 percentage points in the median, but by 19 to 28 in copper, TiN and AuAl₂, and in an earlier test by 38 in VN."}, "notes": ["The spectrum is that of independent particles, without local fields or spin–orbit coupling. The free electrons' damping isn't calculated, but taken as 0.1 eV. The transitions between bands are smeared by 0.1 eV, and their lifetimes, which would smooth peaks and dips, are left out.", "A reflectance is a flat surface's at normal incidence, and the colour is that of its mirror reflection in daylight. They and ε are means over polarisations. The film is free-standing and has that mean ε, and the sunlight is AM1.5G. The sphere is far smaller than the wavelength, and a value for a range is a mean over photon energy.", "The lowest plasmon is taken as the first energy at which ε₁ rises through zero with an ε₂ under 2, or under 5 if that zero is sharp. The strongest peak of energy loss can lie far higher. Over 8 eV ε₁ often grazes zero, so the plasmon can be many eV wide, and another zero could have counted. Its energy hasn't been tested against measurement."], "values": {"unscreened_plasma_energy_of_free_electrons_eV": 4.24, "least_unscreened_plasma_energy_over_polarisations_eV": 1.94, "polarisation_of_plasmon_and_onset": "along b", "lowest_plasmon_eV": 15.76, "interband_onset_eV": null, "reflectance_percent": {"450 nm": 52, "550 nm": 52, "633 nm": 54, "650 nm": 55}, "permittivity_at_633_nm": {"ε1": -0.01, "ε2": 17}, "interband_ε2": {"0.5 eV": 58, "0.75 eV": 47, "1 eV": 42, "1.25 eV": 31, "1.5 eV": 23, "2 eV": 17, "3 eV": 15, "5 eV": 9.5}, "plasmonic_quality_−ε1/ε2_at_633_nm": 0.0, "colour_CIELAB": {"L*": 78, "a*": 0, "b*": 1, "C*": 1}, "sunlight_absorbed_by_an_opaque_piece_percent": 41, "daylight_through_a_10_nm_film_percent": 25, "width_of_hyperbolic_range_eV": 0.0, "absorption_of_a_small_sphere_in_water_um2_per_um3": {"400 to 700 nm": 15, "700 to 1350 nm": 4.9}, "mean_interband_ε2_from_800_to_2500_nm": 39}, "structure": {"cell": {"a": 4.051, "b": 3.946, "c": 21.627}, "sites": [["Y", "2a", 0, 0, 0], ["Y", "2a", 0, 0, 0.3349], ["Ni", "2b", 0.5, 0, 0.5566], ["Ga", "2a", 0, 0, 0.616], ["Ge", "2a", 0, 0, 0.7297], ["Ge", "2b", 0.5, 0, 0.1125], ["Ge", "2b", 0.5, 0, 0.2287], ["Ge", "2b", 0.5, 0, 0.4511], ["Ge", "2b", 0.5, 0, 0.8792]], "relaxed_in": "r²SCAN", "starting_structure": "a calculated one, made by putting other elements into a structure from the Materials Project or the Crystallography Open Database and relaxing it with the learned potential PET-OMat"}, "ground_state": {"method": "r²SCAN", "program": "dft", "energy_above_hull_meV_per_atom": 35, "magnetic_order": "none"}, "notes_on_the_results": {"notes": ["The free electrons' plasma energy is 4.24 eV (5.0 along a, 5.0 along b and 1.9 along c). The plasmon is given for light polarised along b, where the crystal conducts best. That polarisation's ε₁ first rises through zero at 3.25 eV, but with an ε₂ of 13 that is too damped to count as a plasmon. The lowest zero that is sharp, or has little loss, is the plasmon at 15.76 eV.", "For light polarised along b, the ε₂ of the transitions between bands is already over 1 at 0.3 eV, the lowest energy that is looked at, so no onset is given. A clear window, in which it stays under 1 just above the plasmon, is looked for only where the plasmon lies under 5 eV.", "At 633 nm, by axis, ε is −5.4 + 18i along a, −6.6 + 17i along b and 12 + 16i along c. Depending on the polarisation, it reflects 58% along a, 60% along b and 45% along c, a contrast of 15 points.", "The absorption of a small sphere of it in water has no strong, clear peak between 0.5 and 5 eV, but rises to 57 μm² per μm³ by 5 eV. The sphere's plasmon needs ε₁ near −3.5 and a small ε₂.", "From 0.3 eV, the lowest energy that is looked at, to 3.94 eV, ε₁ is negative for one polarisation and positive for another. But to count as hyperbolic it has to be larger in size than ε₂ in both, and no such range is 0.05 eV wide. Within that stretch it comes nearest at 0.56 eV, where ε is −61 + 79i along a, −39 + 75i along b and 26 + 45i along c."]}, "run_times": {"this_property": ["r²SCAN single point with independent-particle optics (9 atoms, 432 k-points, 129 bands, k·p interpolation between the k-points): 3.0 min on 4 vCPUs (AMD EPYC)."]}}